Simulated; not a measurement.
{"formula": "Cu2InTe3", "space_group": "Imm2", "property": "orbital make-up of the electronic states", "method": {"name": "r²SCAN+rVV10, with Löwdin's projections of the states", "program": "our DFT code", "known_error": "In our tests on 61 crystals, our DFT code and VASP agreed within 0.05 eV on a centre and 1 point on a share nine times in ten, but another choice of orbitals often changes a share by 10 to 60% of itself, and typically moves a centre by 0.1 eV, or by 0.3 for an early metal's d and 0.7 for a metal's p."}, "notes": ["Our DFT code projects the states on free atoms' orbitals, made orthogonal by Löwdin's method, and our own script averages over energy, so counts and shares are approximate.", "A shell's centre is the mean energy of the middle 80% of its filled states, over all its element's atoms, and its marks are the means around their 10% and 90% points. Its count includes its share of the bonds, so a formally empty shell has one too.", "Energies are from the Fermi level, and states are counted down to −12 eV, or −17 for In 5s, In 5p, Te 5s and Te 5p. A shell may have gaps between its marks, so its centre is a mean and needn't be a level. Weight in a distant band can pull a mark far out, and the centre too.", "Densities of states are of both spins, and are converged to about 5%, except beside narrow peaks and in dips. Those at the Fermi level are averaged over about 0.1 eV, so beside a steep edge they take in its tail.", "The rest of the states lies in shells that aren't named, such as most elements' outer s, or in no orbital, as between the atoms. Most metals' empty p shells aren't projected on, so their neighbours' counts and shares take in part of that weight.", "These states are calculated without spin–orbit coupling, which would split In 5p and Te 5p."], "values": {"filled_shells": {"Cu 3d": {"electrons_per_atom": 9.8, "centre_eV": -2.45, "lower_mark_eV": -3.5, "upper_mark_eV": -1.2}, "In 5s": {"electrons_per_atom": 1.2, "centre_eV": -6.03, "lower_mark_eV": -11.3, "upper_mark_eV": -2.5}, "In 5p": {"electrons_per_atom": 1.7, "centre_eV": null, "lower_mark_eV": null, "upper_mark_eV": -1.1}, "Te 5s": {"electrons_per_atom": 1.8, "centre_eV": -11.36, "lower_mark_eV": -12.0, "upper_mark_eV": -7.7}, "Te 5p": {"electrons_per_atom": 4.5, "centre_eV": -2.9, "lower_mark_eV": -5.2, "upper_mark_eV": -0.6}}, "states_at_the_fermi_level_per_eV_per_atom": 0.42, "mean_states_per_eV_per_atom_in_ranges_from_the_fermi_level": {"−1.5 to 0 eV": 0.77, "−0.3 to 0 eV": 0.5, "0 to 0.3 eV": 0.34, "0 to 1.5 eV": 0.11}, "shares_at_the_fermi_level_percent": {"Te 5p": 63, "Cu 3d": 28, "In 5p": 3, "Te 5s": 1, "In 5s": 1, "the rest": 4}, "states_at_the_fermi_level_per_eV_per_atom_of_its_element": {"Cu 3d": 0.36, "In 5s": 0.016, "In 5p": 0.072, "Te 5s": 0.01, "Te 5p": 0.53}}, "structure": {"cell": {"a": 4.29, "b": 12.881, "c": 6.042}, "sites": [["Cu", "4d", 0, 0.3297, 0], ["In", "2a", 0, 0, 0.0206], ["Te", "2b", 0, 0.5, 0.2182], ["Te", "4d", 0, 0.1808, 0.2759]], "relaxed_in": "r²SCAN+rVV10", "starting_structure": "a calculated one from the Alexandria database"}, "ground_state": {"method": "r²SCAN+rVV10", "program": "our DFT code", "energy_above_hull_meV_per_atom": 2, "magnetic_order": "none"}, "notes_on_the_results": {"notes": ["Part of In 5p lies far down, among the s bands, which pull its lower mark down to −11.5 eV, and can pull its centre too, which comes out at −4.62 eV, so neither is given as a value.", "Within 1.5 eV of the Fermi level the density of states, per eV and atom and averaged over about 0.1 eV, is highest (1.23) at the lower end of that range. Unaveraged, it is under 0.002, as in a gap or a very light band, from about +0.73 to +1.53 eV."]}, "run_times": {"this_property": ["Our DFT code, r²SCAN+rVV10 single point with density of states (6 atoms, 9×9×9 k-mesh, 16×16×16 k-mesh for the density of states): 69 s on 16 vCPUs (AMD EPYC)."]}}